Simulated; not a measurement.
{"formula": "Sc6In2O", "space_group": "Fm-3m", "property": "plasma frequency and Fermi velocity", "method": {"name": "r²SCAN", "program": "The DFT code and BoltzTraP2 26.3.1", "known_error": "In our tests on 28 metals, its plasma frequencies missed the measured ones by 13% in the median and were mostly too high, most of all in the magnets Fe and FeSn, at 1.7 and 2.6 times the measured."}, "notes": ["BoltzTraP2 interpolated the bands from 56 irreducible k-points. The sums over the Fermi surface are at 300 K, without spin–orbit coupling. The plasma frequency is Drude's, unscreened. All electrons are taken to have one mean free path λ, which isn't calculated. Correlations that make electrons heavier are left out.", "These are the figures of the magnetic order that is given, and can change much with that order.", "The remaining notes are on the crystal's structure and ground state.", "r²SCAN can give a metal moments that are too large, or that the real one lacks, and can choose the wrong order."], "values": {"plasma_frequency_eV": 2.06, "rms_fermi_velocity_1e5_m_per_s": 2.11, "resistivity_times_mean_free_path_1e-16_ohm_m2": 26.1, "spin_polarisation_of_current_percent": 46}, "structure": {"cell": {"a": 8.981}, "sites": [["Sc", "24e", 0.2504, 0, 0], ["In", "8c", 0.25, 0.25, 0.25], ["O", "4a", 0, 0, 0]], "relaxed_in": "r²SCAN", "starting_structure": "a calculated one from the Alexandria database"}, "ground_state": {"method": "r²SCAN", "program": "dft", "energy_above_hull_meV_per_atom": 24, "magnetic_order": "ferromagnetic"}, "notes_on_the_results": {"notes": ["The mean plasma frequency is 1.76 eV for the majority spin and 1.07 eV for the minority spin, which add in squares. In these sums the two spins have 0.64 and 0.09 states per eV and atom, with root-mean-square velocities of 1.93 and 3.09 × 10⁵ m/s. With one relaxation time, the current's spin polarisation is 46%, in favour of the majority spin."]}, "run_times": {"this_property": ["r²SCAN single point with band energies (9 atoms, 8×8×8 k-mesh, bands at 22 k-points, spin-polarised): 17 s on 4 vCPUs (AMD EPYC).", "r²SCAN single point with band energies, 2 runs (9 atoms, 8×8×8 k-mesh, spin-polarised): 9 s (bands at 56 k-points) and 19 s (bands at 320 k-points) on 16 vCPUs (AMD EPYC).", "BoltzTraP2, band interpolation and Boltzmann transport, 2 runs (9 atoms, 13 bands): 5 s (22 irreducible k-points) and 6 s (56 irreducible k-points) on 4 vCPUs (AMD EPYC).", "Together these used 9.3 vCPU-minutes."]}}